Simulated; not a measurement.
{"title": "Al(CH₃)₃(g) → Al(CH₃)₂* + CH₃*, at neighbouring atoms of two dimers in one row (bare Si and bare Si) on otherwise H-covered Si(001)-2×1", "sort": "dissociative adsorption", "process": "epitaxy on Si from the vapour, or its doping, pretreatment or contamination", "equation": "Al(CH₃)₃(g) → Al(CH₃)₂* + CH₃*", "surface": "H-covered Si(001)-2×1: rows of dimers, eight to a cell. Each dangling bond bears H, except at the reacting site. The site is neighbouring atoms of two dimers in one row (Si and Si), which are bare. What it costs to uncover a site isn't counted. In the equation, * marks a group on the surface.", "molecules": ["trimethylaluminium"], "series": [{"series": "dissociative adsorption, as the reaction changes (crystal: Si; face: (001)-2×1; cover of the other sites: H; at neighbouring atoms of two dimers in one row (bare Si and bare Si))", "what_changes": "the reaction", "here": "Al(CH₃)₃(g) → Al(CH₃)₂* + CH₃*"}, {"series": "dissociative adsorption, as the site changes (reaction: Al(CH₃)₃(g) → Al(CH₃)₂* + CH₃*; crystal: Si; face: (001)-2×1; cover of the other sites: H)", "what_changes": "the site", "here": "at neighbouring atoms of two dimers in one row (bare Si and bare Si)"}], "method": {"slab": "The slab has 7 atomic layers, and was built at the bulk's r²SCAN+rVV10 lattice constants. Its lowest two layers are held, as is the underside's ending of H. The top's reconstruction and cover were chosen, and weren't tested against others. For this record DFT relaxed all but the 64 held atoms of the slab's 158 (Si₁₁₂H₄₆), in a periodic cell of 15.37 by 15.37 Å at 90° (2.36 nm²) that is 27.5 Å high.", "dft": "Plane-wave PAW DFT in our DFT code, with a cutoff of 510 eV (around which the plane waves fade out), the single k-point (0.25, 0.25), Gaussian smearing of 0.02 eV and a dipole correction. Each gas is one molecule in a box, at the same cutoff. Structures were converged on r²SCAN+rVV10's own forces, to 0.03 eV/Å unless a doubt says otherwise, by our optimiser, in which a learned potential only chooses the next point. Each energy is then a single point with a search for lower electronic states, magnetic ones included. The values in HSE06-D3(BJ), rev-vdW-DF2, RPBE and ωB97M-V are such single points on r²SCAN+rVV10's structures, and not those methods' own minima or saddles. RPBE has no dispersion term, so can put a state that dispersion binds, as it does a large adsorbed molecule, far too high.", "search": "Paths were searched with the potential PET-MAD (PET-MAD-S 1.6, learned from r²SCAN without spin), with D3(BJ) added. From 2 choices of reacting atoms it relaxed 101 poses with the bonds half made, tried to climb from 7 of them to saddles, and drove the bonds from 10 other starts, and found 10 paths, repeats included. 2 of the lowest paths were then tried in DFT. The record gives one that runs downhill from the gas if there is one, and otherwise the lowest, preferring those without side reactions. A lower path, or another reaction altogether, may exist. Any barrier between the gas and the path's start wasn't searched for in DFT."}, "known_errors": ["This sort of step missed our check against measurements. Against 3 measured activation energies of hydrides' and HCl's sticking on Si(001) and Ge(001), with zero-point terms added and the lowest of our mechanisms for each, r²SCAN+rVV10 was off by 0.33 eV on average (98% of their mean size), and too low in each. On the same structures the error was 0.26 eV (77%) in HSE06-D3(BJ), 0.21 eV (62%) in rev-vdW-DF2, 0.19 eV (57%) in RPBE. An apparent activation energy of sticking is only a rough measure of the saddle's energy from the gas.", "In 94 random steps of this kind, a second search with two to four times the tries found a path more than 0.1 eV lower, or one with no barrier, in 6, where barriers averaged 1.0 eV. Six slower ones hadn't ended, and neither search can find a mechanism that wasn't among its routes.", "On our structures, mostly of non-metals, VASP's single points repeated 133 of r²SCAN+rVV10's barriers to 0.008 eV on average (1% of their mean size), and 159 reaction energies to 0.012 eV (1%). A finer k-mesh moved such values by under 0.01 eV on average (under 1%), and by 0.17 eV at most.", "Energies are electronic ones, extrapolated to no smearing, with no zero-point, thermal or entropy terms and no spin–orbit coupling. They hold for this slab and coverage, and the slab's size wasn't varied for this case."], "reacting_bonds": {"site_and_mechanism": "Al(CH₃)₂ goes to a surface Si atom and CH₃ to the other", "bonds_to_form": ["Al159–Si11", "C160–Si15"], "bonds_to_break": ["Al159–C160"]}, "outcome": "No barrier was found along this path. DFT followed it downhill to the reacted state. It starts 0.18 eV below the reactants apart, with the gas's nearest atom 3.2 Å from one of the surface's.", "values": [{"quantity": "barrier from the path's start to its end", "definition": "No saddle was found, in r²SCAN+rVV10. The other methods didn't test that.", "eV": {"r²SCAN+rVV10": 0.0}}, {"quantity": "reaction energy", "definition": "The energy of the path's end less that of the reactants apart. It's negative where the step releases energy. The product is the minimum in which this path ends, and may not be the lowest.", "eV": {"r²SCAN+rVV10": -2.73, "HSE06-D3(BJ)": -2.9, "rev-vdW-DF2": -2.71, "RPBE": -2.0, "ωB97M-V": -3.07}, "agreement": "The slab's 4 methods with dispersion agree on the sign, and span 0.36 eV, or 13% of r²SCAN+rVV10's value. RPBE, without dispersion, has the same sign as r²SCAN+rVV10."}], "states": {"about": "All of these are r²SCAN+rVV10's, unless a key names another method. An atom's number is its place in the cell, and a bonded neighbour is any atom within about 1.3 times the sum of the covalent radii, which at a saddle can be a mere contact. Energies count from the surface before the step, with any arriving gas far away. Stiff vibrations are the harmonic ones above 1300 cm⁻¹, of the atoms around the reacting bonds alone. Bader's charges are left out where their basins were doubtful, and on a slab with covalent bonds between like atoms, where their signs can mislead. Löwdin's are on another scale, and are too positive by the electrons that their orbitals miss, as their mean shows. Atoms' moments are Hirshfeld's. A slab's gap and edges are those of the whole thin slab at its k-points, surface states and underside included, so they aren't the material's own. Those points omit Γ, so they can overstate even the slab's gap, and serve only to compare states. Where a molecule has no bound empty level, its LUMO is a state of its box. The dipole is the whole cell's, and is positive where its positive end is on top.", "in_order": [{"state": "the surface before the step", "is": "a minimum", "bonded_neighbours_Å": {"Si11": "Si27 2.34, Si23 2.34, Si12 2.40", "Si15": "Si31 2.34, Si27 2.34, Si16 2.40"}, "loewdin_charges_e": {"Si11": 0.03, "Si15": 0.02, "mean of all atoms": 0.04}, "moments_muB": {"cell": 0.0, "Si15": -0.57, "Si11": 0.57}, "gap_eV": {"r²SCAN+rVV10": 1.24, "HSE06-D3(BJ)": 1.55}, "band_edges_from_the_vacuum_eV": {"r²SCAN+rVV10": {"highest_filled": -5.13, "lowest_empty": -3.89}, "HSE06-D3(BJ)": {"highest_filled": -5.3, "lowest_empty": -3.74}}, "dipole_e_Å": 0.19}, {"state": "the arriving gas", "is": "a molecule of AlC₃H₉", "lengths_Å": {"Al159–C160": 1.95}, "stiff_vibrations_per_cm": [1443, 1447, 3010, 3071, 3097], "bonded_neighbours_Å": {"Al159": "C168 1.95, C164 1.95, C160 1.95", "C160": "H162 1.09, H163 1.09, H161 1.10, Al159 1.95"}, "loewdin_charges_e": {"Al159": 1.21, "C160": -0.89, "mean of all atoms": 0.03}, "homo_lumo_gap_eV": {"r²SCAN+rVV10": 5.76, "HSE06-D3(BJ)": 6.41}}, {"state": "the path's start", "is": "no minimum, but the point from which DFT's free relaxation began, as the potential's search placed it", "energy_eV": -0.18, "lengths_Å": {"Al159–Si11": 4.73, "C160–Si15": 3.91, "Al159–C160": 1.96}}, {"state": "the path's end", "is": "a minimum", "energy_eV": -2.73, "lengths_Å": {"Al159–Si11": 2.46, "C160–Si15": 1.89, "Al159–C160": 3.44}, "stiff_vibrations_per_cm": [1438, 1456, 2996, 3075, 3103], "bonded_neighbours_Å": {"Si11": "Si23 2.37, Si27 2.37, Si12 2.41, Al159 2.46", "Si15": "C160 1.89, Si31 2.36, Si27 2.36, Si16 2.41", "Al159": "C164 1.95, C168 1.95, Si11 2.46", "C160": "H162 1.09, H163 1.09, H161 1.10, Si15 1.89"}, "loewdin_charges_e": {"Si11": -0.15, "Si15": 0.35, "Al159": 0.93, "C160": -0.71, "mean of all atoms": 0.04}, "gap_eV": {"r²SCAN+rVV10": 1.97, "HSE06-D3(BJ)": 2.42}, "dipole_e_Å": 0.46}]}, "structures": {"about": "Positions in Å of the reacting groups and the atoms that hold them, with the vacuum along +z. The slab is periodic in its plane, so two bonded atoms may be printed a cell apart. The minima and saddles are r²SCAN+rVV10's.", "the path's start": "Si11 8.42 7.68 14.95; Si12 10.82 7.68 14.99; Si15 8.43 11.55 14.91; Si16 10.82 11.54 14.99; Si23 7.79 5.76 13.77; Si27 7.76 9.61 13.79; Si31 7.79 13.47 13.75; Al159 7.66 8.86 19.47; C160 7.39 10.56 18.55; H161 8.30 10.96 18.09; H162 6.62 10.52 17.78; H163 7.06 11.32 19.27; C164 6.11 7.73 19.85; H165 6.37 6.77 20.31; H166 5.44 8.25 20.55; H167 5.52 7.52 18.96; C168 9.42 8.38 20.17; H169 9.45 8.59 21.25; H170 9.63 7.31 20.08; H171 10.24 8.93 19.72", "the path's end": "Si11 8.40 7.70 15.06; Si12 10.81 7.69 14.97; Si15 8.40 11.52 15.01; Si16 10.81 11.53 14.98; Si23 7.80 5.79 13.79; Si27 7.82 9.60 13.77; Si31 7.80 13.44 13.77; Al159 7.77 8.15 17.39; C160 7.74 11.54 16.78; H161 8.26 10.80 17.41; H162 6.67 11.34 16.82; H163 7.93 12.51 17.24; C164 5.92 8.48 17.93; H165 5.40 7.54 18.13; H166 5.88 9.07 18.85; H167 5.34 8.99 17.16; C168 9.24 8.29 18.66; H169 8.93 8.67 19.64; H170 9.71 7.31 18.82; H171 10.04 8.94 18.29"}, "run_times": ["relaxations with the learned potential PET-MAD and D3(BJ) (158 atoms): 51 s on 8 vCPUs (AMD EPYC).", "r²SCAN+rVV10 relaxation in our DFT code, with the learned potential PET-MAD choosing the steps, 7 runs (158 to 171 atoms): 43 to 788 s each on 16 vCPUs (AMD EPYC, Intel Xeon).", "r²SCAN+rVV10 single point in our DFT code, with a search for lower electronic states, 9 runs (158 to 171 atoms): 161 to 943 s each on 16 vCPUs (AMD EPYC, Intel Xeon).", "search for the step's paths with the learned potential PET-MAD and D3(BJ) (171 atoms): 1,443 s on 16 vCPUs (Intel Xeon).", "r²SCAN+rVV10 relaxation of a molecule in our DFT code, with the learned potential PET-MAD choosing the steps (13 atoms): 23 s on 8 vCPUs (AMD EPYC).", "r²SCAN+rVV10 single point of a molecule in our DFT code, with a search for lower electronic states (13 atoms): 24 s on 8 vCPUs (AMD EPYC).", "r²SCAN+rVV10 search for saddles and their ends in our DFT code, with the learned potential PET-MAD choosing the steps (171 atoms): 7,834 s on 16 vCPUs (AMD EPYC).", "rev-vdW-DF2 single point of a molecule in our DFT code, with a search for lower electronic states (13 atoms): 16 s on 8 vCPUs (AMD EPYC).", "RPBE single point of a molecule in our DFT code, with a search for lower electronic states (13 atoms): 10 s on 8 vCPUs (AMD EPYC).", "HSE06-D3(BJ) single point of a molecule in our DFT code, with a search for lower electronic states (13 atoms): 24 s on 8 vCPUs (AMD EPYC).", "ωB97M-V single point of a molecule in our DFT code, with a search for lower electronic states (13 atoms): 51 s on 8 vCPUs (AMD EPYC).", "rev-vdW-DF2 single point in our DFT code, with a search for lower electronic states, 2 runs (158 to 171 atoms): 109 to 150 s each on 16 vCPUs (AMD EPYC, Intel Xeon).", "RPBE single point in our DFT code, with a search for lower electronic states, 2 runs (158 to 171 atoms): 68 to 111 s each on 16 vCPUs (AMD EPYC).", "HSE06-D3(BJ) single point in our DFT code, with a search for lower electronic states (158 atoms): 21 s on one H200.", "ωB97M-V single point in our DFT code, with a search for lower electronic states (158 atoms): 83 s on one H200.", "HSE06-D3(BJ) single point in our DFT code, with a search for lower electronic states (171 atoms): 28 s on one H100.", "ωB97M-V single point in our DFT code, with a search for lower electronic states (171 atoms): 87 s on one H100.", "r²SCAN+rVV10 force constants by finite differences in our DFT code, 2 runs (158 to 171 atoms): 1,868 to 2,611 s each on 16 vCPUs (AMD EPYC, Intel Xeon).", "r²SCAN+rVV10 force constants by finite differences in our DFT code (13 atoms): 178 s on 8 vCPUs (AMD EPYC)."]}